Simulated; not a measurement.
{"formula": "CaNi(SeO4)2", "space_group": "R-3", "property": "magnetic ordering temperature, exchange couplings and magnons", "method": {"name": "r²SCAN+U (U = 2.4 eV on Ni) fit to collinear orders' energies, with a classical Monte Carlo", "program": "The DFT code and UppASD 6.0.2", "known_error": "On oxides and fluorides with a U it was mostly too low, and came within a quarter of the measured ordering temperature for 7 of 9 in our first test but only 1 of 11 in a second, where it gave 0.1 to 2 times the measured one, and it was far too high for a ferromagnetic iodide."}, "notes": ["These values belong to the calculated collinear order, which may well not be the real one, and another order would have others.", "The couplings are from the energies of collinear orders, with the relaxed crystal held. 6 runs were made, in cells of up to 24 atoms. The k-meshes have 36 to 49 points.", "They are fitted to E = −Σ J e·e over pairs of unit vectors, so a positive J favours parallel spins. There are 3 couplings, out to 9.0 Å, which take in those of longer bonds. The fit has no separate term for one bond within that reach, at 8.43 Å, so its coupling is either missing or taken in by others. They have as many terms as there are energies, so nothing tests the fit.", "The Curie–Weiss temperature is much rougher than an ordering temperature, and can have the wrong sign where couplings compete.", "A coupling's neighbours are the number of such pairs that an atom of its first site has, on average.", "With the same couplings, quantum spins S would have mean-field and Curie–Weiss temperatures (S + 1)/S times as large as these classical ones.", "With a U the couplings and magnons may still be too strong. Classical spins order too low, which can hide that in the temperature.", "The remaining notes are on the crystal's structure and ground state.", "In our tests on oxides of divalent Mn or Ni, the gap in r²SCAN with a U was mostly too narrow, by up to 1.8 eV.", "r²SCAN+U can choose the wrong magnetic order, or give one to a crystal that really has none."], "caution": "The crystal's structure or ground state is in some doubt; see the notes after the results.", "values": {"curie_temperature_K": 2.5, "mean_field_temperature_K": 4.0, "curie_weiss_temperature_K": 4.0, "model_keeps_the_order": true, "magnon_bandwidth_meV": 1.6, "spin_wave_stiffness_meV_Å2": 2.9, "exchange_stiffness_pJ_per_m": 0.02, "mean_spins_with_what_they_induce_μB": {"Ni": 2.0}, "chief_couplings": [{"pair": "Ni–Ni", "distance_Å": 4.87, "neighbours": 6, "J_meV": 0.17}, {"pair": "Ni–Ni", "distance_Å": 7.57, "neighbours": 6, "J_meV": 0.0}, {"pair": "Ni–Ni", "distance_Å": 9.0, "neighbours": 6, "J_meV": 0.0}]}, "structure": {"cell": {"a": 4.87, "c": 21.099}, "sites": [["Ca", "3a", 0, 0, 0], ["Ni", "3b", 0, 0, 0.5], ["Se", "6c", 0, 0, 0.2465], ["O", "6c", 0, 0, 0.3246], ["O", "18f", 0.0046, 0.3282, 0.7748]], "relaxed_in": "r²SCAN+U (U = 2.4 eV on Ni)", "starting_structure": "a calculated one from the Alexandria database"}, "ground_state": {"method": "r²SCAN+U", "program": "dft", "energy_above_hull_meV_per_atom": 91, "magnetic_order": "ferromagnetic", "kind_of_order_is_decided_in_this_method": false}, "notes_on_the_results": {"notes": ["All of one atom's couplings add up to: Ni +1.05 meV.", "In the model this order is stable against every small turn, so no spiral, canting or other order lies lower.", "The magnons are from linear spin-wave theory without anisotropy. Their stiffness is the geometric mean of three principal values that run from 0.62 to 6.1 meV Å².", "The remaining notes are on the crystal's structure and ground state.", "The magnetic order is undecided, since the lowest states are too close to rank with confidence.", "The gap depends on the order: in r²SCAN+U and on the same k-points, another state, with opposed spins and no net moment, has a gap that is 0.06 eV wider."]}, "run_times": {"this_property": ["r²SCAN+U single point, 4 runs (24 atoms, 36 k-points, spin-polarised): 11 to 13 s each on 16 vCPUs (AMD EPYC), summing to 48 s.", "r²SCAN+U single point, 2 runs (24 atoms, 49 k-points, spin-polarised): 17 to 18 s each on 4 vCPUs (AMD EPYC).", "UppASD, classical Heisenberg Monte Carlo temperature scan with the model's ground state and spin waves (1 spin and 9 couplings per cell, supercells of some thousands of spins): 36 s on 16 vCPUs (AMD EPYC).", "Together these used 25 vCPU-minutes."]}}